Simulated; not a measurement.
{"series": "The ions of B(NHMe)X2, in the gas", "what_changes": "the ligand X", "about": "These values are gathered from the members' own records, and the series may have further members that aren't given here. A pair of members is compared in the methods that have both. The methods disagree on it if two put it in opposite orders, each by more than any stated margin, and it's otherwise too close to tell if one is within that margin. Signs are counted likewise. A percentage is null where the mean size is within the margin. Agreement between methods doesn't show that they're right.", "quantities": [{"quantity": "the vertical ionisation energy, in eV", "methods_and_checks": ["Single points in PySCF, in a triple-zeta basis with diffuse functions (quadruple zeta for CCSD(T)), on ωB97X-D3(BJ) structures, with a shared spin–orbit shift and, unless the value is vertical, zero-point energy. A member may never have been made. The check that follows covers only the members that are marked as within it. On 58 measured vertical ionisation energies of main-group molecules (all closed-shell, and mostly halides, hydrides and organics), ωB97M-V is off by a mean of 0.14 eV (1.3%), which passes the limit of 3% that was set beforehand, as do its trends."], "members": [{"member": "BH2(NHMe) (X = H)", "note": "It's within the check.", "ωB97M-V": 10.28, "PBE0-D3(BJ)": 10.17, "r²SCAN-D4": 10.11, "B2GP-PLYP-D3(BJ)": 10.28, "CCSD(T)": 10.38}, {"member": "BMe2(NHMe) (X = Me)", "note": "It's within the check.", "ωB97M-V": 9.55, "PBE0-D3(BJ)": 9.39, "r²SCAN-D4": 9.28, "B2GP-PLYP-D3(BJ)": 9.56, "CCSD(T)": 9.68}, {"member": "BCl2(NHMe) (X = Cl)", "note": "It's within the check.", "ωB97M-V": 10.14, "PBE0-D3(BJ)": 9.94, "r²SCAN-D4": 9.77, "B2GP-PLYP-D3(BJ)": 10.16, "CCSD(T)": 10.28}], "agreement": {"margin": 0.05, "all methods": {"on_each_member's_sign": {"agree": 3, "disagree": 0}, "on_each_pair's_order": {"agree": 3, "disagree": 0}}, "PBE0-D3(BJ) against ωB97M-V": {"on_each_member's_sign": {"agree": 3, "disagree": 0}, "on_each_pair's_order": {"agree": 3, "disagree": 0}, "mean_difference": -0.157, "mean_absolute_difference_as_percent_of_the_mean_size": 1.6, "mean_absolute_difference_in_changes_between_members_as_percent_of_their_mean_size": 12.3}, "r²SCAN-D4 against ωB97M-V": {"on_each_member's_sign": {"agree": 3, "disagree": 0}, "on_each_pair's_order": {"agree": 3, "disagree": 0}, "mean_difference": -0.27, "mean_absolute_difference_as_percent_of_the_mean_size": 2.7, "mean_absolute_difference_in_changes_between_members_as_percent_of_their_mean_size": 27.4}, "B2GP-PLYP-D3(BJ) against ωB97M-V": {"on_each_member's_sign": {"agree": 3, "disagree": 0}, "on_each_pair's_order": {"agree": 3, "disagree": 0}, "mean_difference": 0.01, "mean_absolute_difference_as_percent_of_the_mean_size": 0.1, "mean_absolute_difference_in_changes_between_members_as_percent_of_their_mean_size": 2.7}, "CCSD(T) against ωB97M-V": {"on_each_member's_sign": {"agree": 3, "disagree": 0}, "on_each_pair's_order": {"agree": 3, "disagree": 0}, "mean_difference": 0.123, "mean_absolute_difference_as_percent_of_the_mean_size": 1.2, "mean_absolute_difference_in_changes_between_members_as_percent_of_their_mean_size": 5.5}}}, {"quantity": "the adiabatic ionisation energy, in eV", "methods_and_checks": ["Single points in PySCF, in a triple-zeta basis with diffuse functions (quadruple zeta for CCSD(T)), on ωB97X-D3(BJ) structures, with a shared spin–orbit shift and, unless the value is vertical, zero-point energy. A member may never have been made. Each ion has the lowest form that any start reached. Other isomers weren't searched for, and may lie lower. The check that follows covers only the members that are marked as within it. On 34 measured adiabatic ionisation energies of main-group molecules (mostly small hydrides, halides and alkyls, and none of Ga, In, Sn or Zn), ωB97M-V is off by a mean of 0.16 eV (1.6%), which passes the limit of 3% that was set beforehand, as do its trends."], "members": [{"member": "BH2(NHMe) (X = H)", "ωB97M-V": 9.73, "PBE0-D3(BJ)": 9.6, "r²SCAN-D4": 9.49, "B2GP-PLYP-D3(BJ)": 9.73, "CCSD(T)": 9.84}, {"member": "BMe2(NHMe) (X = Me)", "ωB97M-V": 8.97, "PBE0-D3(BJ)": 8.79, "r²SCAN-D4": 8.66, "B2GP-PLYP-D3(BJ)": 8.97, "CCSD(T)": 9.1}, {"member": "BCl2(NHMe) (X = Cl)", "ωB97M-V": 9.68, "PBE0-D3(BJ)": 9.53, "r²SCAN-D4": 9.41, "B2GP-PLYP-D3(BJ)": 9.7, "CCSD(T)": 9.79}], "agreement": {"margin": 0.05, "all methods": {"on_each_member's_sign": {"agree": 3, "disagree": 0}, "on_each_pair's_order": {"agree": 2, "disagree": 0, "too_close_to_tell": 1}}, "PBE0-D3(BJ) against ωB97M-V": {"on_each_member's_sign": {"agree": 3, "disagree": 0}, "on_each_pair's_order": {"agree": 2, "disagree": 0, "too_close_to_tell": 1}, "mean_difference": -0.153, "mean_absolute_difference_as_percent_of_the_mean_size": 1.6, "mean_absolute_difference_in_changes_between_members_as_percent_of_their_mean_size": 6.6}, "r²SCAN-D4 against ωB97M-V": {"on_each_member's_sign": {"agree": 3, "disagree": 0}, "on_each_pair's_order": {"agree": 2, "disagree": 0, "too_close_to_tell": 1}, "mean_difference": -0.273, "mean_absolute_difference_as_percent_of_the_mean_size": 2.9, "mean_absolute_difference_in_changes_between_members_as_percent_of_their_mean_size": 9.2}, "B2GP-PLYP-D3(BJ) against ωB97M-V": {"on_each_member's_sign": {"agree": 3, "disagree": 0}, "on_each_pair's_order": {"agree": 2, "disagree": 0, "too_close_to_tell": 1}, "mean_difference": 0.00667, "mean_absolute_difference_as_percent_of_the_mean_size": 0.1, "mean_absolute_difference_in_changes_between_members_as_percent_of_their_mean_size": 2.6}, "CCSD(T) against ωB97M-V": {"on_each_member's_sign": {"agree": 3, "disagree": 0}, "on_each_pair's_order": {"agree": 2, "disagree": 0, "too_close_to_tell": 1}, "mean_difference": 0.117, "mean_absolute_difference_as_percent_of_the_mean_size": 1.2, "mean_absolute_difference_in_changes_between_members_as_percent_of_their_mean_size": 2.6}}}, {"quantity": "the peak of the total cross section for ionisation by electrons, in Å²", "methods_and_checks": ["The binary-encounter-Bethe (BEB) model, on PySCF's Hartree–Fock orbitals with its threshold moved to DFT's ionisation energy, or on G₀W₀'s levels from ωB97X-D3(BJ). Both have core potentials beyond Ne. On 13 measured peak cross sections of main-group molecules (etchants, CO2 and halides of Si, Ga, Ge and Sn), BEB on Hartree–Fock's levels is off by a mean of 1.54 Å² (20.6%), and it misses the limits that were set beforehand (20% in values, 50% in their differences, and 85% of those with the right sign). On those 13, BEB on G₀W₀'s levels is off by 22.7%, and misses the limits too. On 7 more (alcohols, oxides of nitrogen and C2H2), which are too few to judge, the two are off by 12.5% and 20.6%, or 16.1% and 19.5% with a rough value for SiMe4."], "members": [{"member": "BH2(NHMe) (X = H)", "BEB on Hartree–Fock's levels": 7.56, "BEB on G₀W₀'s levels": 8.11}, {"member": "BMe2(NHMe) (X = Me)", "BEB on Hartree–Fock's levels": 12.9, "BEB on G₀W₀'s levels": 14.1}, {"member": "BCl2(NHMe) (X = Cl)", "BEB on Hartree–Fock's levels": 12.5, "BEB on G₀W₀'s levels": 13.8}], "agreement": {"BEB on G₀W₀'s levels against BEB on Hartree–Fock's levels": {"on_each_member's_sign": {"agree": 3, "disagree": 0}, "on_each_pair's_order": {"agree": 3, "disagree": 0}, "mean_difference": 1.02, "mean_absolute_difference_as_percent_of_the_mean_size": 9.3, "mean_absolute_difference_in_changes_between_members_as_percent_of_their_mean_size": 14.0}}}, {"quantity": "the mean static electronic polarisability, in Å³", "methods_and_checks": ["ωB97M-V without its VV10 term, in PySCF, with all electrons in x2c-TZVPPall and diffuse functions. The polarisability is the electronic part alone, from the dipole in small static fields. The check that follows covers only the members that are marked as within it. On 16 measured polarisabilities (of hydrides, halides, three metallocenes and OsO4), ωB97M-V is off by a mean of 0.31 Å³ (3.6%), which passes the limit of 6% that was set beforehand, as do its trends."], "members": [{"member": "BH2(NHMe) (X = H)", "ωB97M-V": 5.8}, {"member": "BMe2(NHMe) (X = Me)", "ωB97M-V": 9.41}, {"member": "BCl2(NHMe) (X = Cl)", "ωB97M-V": 9.51}]}]}